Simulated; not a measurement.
{"formula": "Cr2SnTeO8", "space_group": "Cmmm", "property": "dielectric response", "method": {"name": "r²SCAN+U (U = 1 eV on Cr) finite displacements for the vibrations and the Born charges, by forces and Berry phases, and HSE06 perturbation theory for the electronic permittivity, at 0 K, in its magnetic order and averaged over that order's domains", "program": "dft", "known_error": "In our tests of this method on magnetic insulators in which HSE06 gave a value, most of them with a U, the electronic permittivity was typically 5% from the measured one (12 crystals, whose mean errors reached 10%), and the static one typically 7% (15, many measured at room temperature, whose mean errors reached 21%)."}, "notes": ["Perturbation theory here doesn't take r²SCAN with spin, so the electronic permittivity is HSE06's, on the same structure.", "The indices and the reflectance, at normal incidence, hold well below the gap and above the vibrations, and the polarisability is by Clausius and Mossotti's relation. A single permittivity is a mean over directions, and the single index and the reflectance follow from the mean electronic permittivity. The principal indices are listed lowest first, and the birefringence is their spread.", "Tensors have x along a and y in the plane of a and b, and a Born tensor is that of the atom at its site's listed position, with a row for each direction of the field. An element's sites are numbered in the structure's order.", "The listed frequencies are harmonic, at Γ and transverse, with each degenerate set given once. Stability away from Γ wasn't calculated.", "The values leave out spin–orbit coupling.", "The remaining notes are on the crystal's structure and ground state.", "In our tests on oxides, the gap in r²SCAN with a U missed measured ones by 0.5 eV on average, and was about as often too wide as too narrow.", "r²SCAN+U can choose the wrong magnetic order, or give one to a crystal that really has none."], "caution": "Some of these results are doubtful; see the notes after them.", "structure": {"cell": {"a": 6.409, "b": 6.563, "c": 6.199}, "sites": [["Cr", "4k", 0, 0, 0.2492], ["Sn", "2b", 0.5, 0, 0], ["Te", "2c", 0.5, 0, 0.5], ["O", "4g", 0.1885, 0, 0], ["O", "4h", 0.2008, 0, 0.5], ["O", "8n", 0, 0.3051, 0.2651]], "relaxed_in": "r²SCAN+U (U = 1 eV on Cr)", "starting_structure": "a calculated one from the Alexandria database"}, "values": {"static_permittivity": 10.5, "electronic_permittivity": 4.4, "ionic_permittivity": 6.11, "refractive_index": 2.1, "principal_refractive_indices": [2.009, 2.096, 2.185], "birefringence": 0.176, "reflectance_below_the_gap": 0.126, "electronic_polarisability_Å3_per_formula_unit": 16.5, "static_permittivity_tensor": [[10.1, 0, 0], [0, 10.5, 0], [0, 0, 10.9]], "electronic_permittivity_tensor": [[4.39, 0, 0], [0, 4.04, 0], [0, 0, 4.77]], "born_charges_e": [{"site": "Cr", "mean": 3.4, "tensor": [[2.57, 0, 0], [0, 3.7, 0], [0, 0, 3.93]]}, {"site": "Sn", "mean": 4.38, "tensor": [[4.73, 0, 0], [0, 3.49, 0], [0, 0, 4.93]]}, {"site": "Te", "mean": 5.59, "tensor": [[6.05, 0, 0], [0, 5.01, 0], [0, 0, 5.72]]}, {"site": "O1", "mean": -2.1, "tensor": [[-2.56, 0, 0], [0, -1.15, 0], [0, 0, -2.57]]}, {"site": "O2", "mean": -2.06, "tensor": [[-2.85, 0, 0], [0, -1.11, 0], [0, 0, -2.22]]}, {"site": "O3", "mean": -2.12, "tensor": [[-1.27, 0, 0], [0, -2.84, -0.24], [0, -0.26, -2.23]]}], "infrared_active_frequencies_cm-1": [130, 195, 200, 249, 304, 307, 333, 348, 374, 502, 560, 573, 597, 605, 655, 667, 725], "permittivity_that_each_adds": [0.16, 0.1, 0.16, 0.15, 0.46, 1.11, 0.07, 0.6, 0.12, 1.79, 0.32, 0.01, 0.48, 0.0, 0.23, 0.34, 0.01], "other_optical_frequencies_cm-1": [123, 261, 279, 279, 294, 305, 371, 406, 494, 498, 506, 573, 609, 667, 728, 777], "highest_polar_longitudinal_frequency_cm-1": 800}, "ground_state": {"method": "r²SCAN+U", "program": "dft", "energy_above_hull_meV_per_atom": 44, "magnetic_order": "antiferromagnetic"}, "notes_on_the_results": {"notes": ["Of the 6.11 that the ions add to the mean permittivity, 1.79 comes from the vibration at 502 cm⁻¹ (kinetic energy 67% O and 24% Cr), 1.11 from that at 307 cm⁻¹ (73% O and 19% Cr) and 0.60 from that at 348 cm⁻¹ (76% Cr and 11% O). The lowest vibration that adds 0.1 or more is at 130 cm⁻¹ (62% Sn and 30% Te), and adds 0.16. The polar vibrations' mean frequency, weighted by what each adds and taken over inverse squares, is 341 cm⁻¹.", "The lowest optical vibration's kinetic energy is 100% O, and the highest one's 100% O.", "Where the gap without exact exchange is narrow or closed, as it is here, HSE06's electronic permittivity can be far off.", "The structure's symmetry forbids piezoelectricity.", "For comparison, the crystal was relaxed again and calculated wholly in PBEsol, with a U of 2.8 eV on Cr. Its volume there is 0.1% larger. Its gap on the k-mesh is then 0.85 eV. That gives a mean electronic permittivity of 5.41 and a static one of 11.9, with the lowest vibration at 105 cm⁻¹. That relaxation, and any run in PBEsol with phonons or Berry phases, count in this record's times, but not in its values."]}, "run_times": {"this_property": ["r²SCAN+U finite-difference Γ-point phonons with their ground state (24 atoms, 96 k-points, spin-polarised): 6.2 min on 16 vCPUs (AMD EPYC).", "r²SCAN+U single point with Berry-phase polarisation, 22 runs (24 atoms, 200 k-points, spin-polarised): 16 s to 2.5 min each on 16 vCPUs, summing to 23 min.", "HSE06 single point (24 atoms, 32 k-points, spin-polarised): 39 s on 16 vCPUs (AMD EPYC).", "HSE06 DFPT permittivity and Born charges with their ground state (24 atoms, 32 k-points, further k-points of its own for the field's response, spin-polarised): 5.7 min on 32 vCPUs (AMD EPYC).", "PBEsol+U single point, 2 runs (24 atoms, spin-polarised): 9 s (32 k-points) and 88 s (144 k-points) on 4 vCPUs (AMD EPYC).", "PBEsol+U single point (24 atoms, 192 k-points, spin-polarised): 18 s on 16 vCPUs (Intel Xeon).", "PBEsol+U relaxation (24 atoms, 80 k-points, spin-polarised, 5 steps): 18 s on 16 vCPUs (Intel Xeon).", "PBEsol+U single point with band energies, 2 runs (24 atoms, 144 k-points, spin-polarised): 28 s (bands at 25 k-points) and 61 s (bands at 132 k-points) on 4 vCPUs.", "PBEsol+U DFPT Γ-point phonons, permittivity and Born charges with their ground state (24 atoms, 96 k-points, further k-points of its own for the field's response, spin-polarised): 4.1 min on 16 vCPUs (AMD EPYC).", "Together these used 13 vCPU-hours."]}}